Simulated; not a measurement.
{"formula": "HgZnSe2", "space_group": "Pna2_1", "property": "point defect", "of": {"defect": "Se on Zn's site"}, "method": {"name": "HSE06 supercell at one k-point, with the atoms held where r²SCAN+rVV10 left them after a search in PBEsol, and corrected for its size", "program": "VASP 6.6.1, with our DFT code for the band gap and the permittivities, and pydefect 0.10.1 for the correction", "known_error": "This sort of defect wasn't checked systematically, but donors' levels deeper than 0.1 eV were 0.3 eV from measured ones on average, and anion vacancies' 0.5 eV."}, "notes": ["Charges from +4 to −2 were calculated, in a supercell of 48 atoms whose images lie 9.9 Å apart. There, at one mean-value k-point, away from Γ, VASP relaxed 29 defect structures with PBEsol, and then, with r²SCAN+rVV10, the best at each charge that the defect held. A relaxation stops, often at its first step in the second functional, once it is predicted to gain under 4 meV more in the first or 8 meV in the second, and that gain is counted. One that runs out of steps may have up to 50 meV left. The size correction (after Kumagai and Oba) uses a static permittivity of 13.9 to 15.2 by axis.", "Only the nearest neighbours are listed, so longer bonds may be left out.", "The remaining notes are on the crystal's structure and ground state.", "Without spin–orbit coupling, a narrow gap in r²SCAN+rVV10 of a compound of Sb, Te, Hg or Tl can be too wide as well as too narrow."], "caution": "Some of these results are doubtful; see the notes after them.", "values": {"host_band_gap_eV": 1.07, "stable_charges": [2, 1, 0], "transition_levels": [{"charges": "+2/+1", "above_valence_band_eV": 0.29, "below_conduction_band_eV": 0.78}, {"charges": "+1/0", "above_valence_band_eV": 0.37, "below_conduction_band_eV": 0.7}]}, "structure": {"cell": {"a": 7.162, "b": 8.323, "c": 6.83}, "sites": [["Hg", "4a", 0.0875, 0.1241, 0], ["Zn", "4a", 0.0788, 0.6255, 0.0027], ["Se", "4a", 0.0678, 0.6113, 0.6452], ["Se", "4a", 0.0963, 0.1387, 0.6113]], "relaxed_in": "r²SCAN+rVV10", "starting_structure": "a calculated one from the Alexandria database"}, "ground_state": {"method": "r²SCAN+rVV10", "program": "our DFT code", "energy_above_hull_meV_per_atom": 20, "magnetic_order": "none"}, "notes_on_the_results": {"notes": ["VASP then ran HSE06 on five of the defect's structures and on the perfect cell, with the atoms held. Those are the states that were stable in r²SCAN or might become so, and the hybrid hasn't tested any other charge. The valence-band top is the perfect cell's highest level, moved by r²SCAN's step from its k-point to the true top, and the gap of 1.1 eV is HSE06's by our DFT code. These values leave out spin–orbit coupling, which narrows the ground state's gap by 0.10 eV.", "As the Fermi level rises through the gap, the defect's charge goes from +2 to +1, then 0. (+2/+1) lies 0.29 eV above the valence-band top and 0.78 eV below the conduction-band bottom. (+1/0) lies 0.37 eV above the valence-band top and 0.70 eV below the conduction-band bottom. No negative state was found to be stable in the gap (though the crossing (0/−1) lies only 0.37 eV inside the conduction band).", "Counting from the valence-band top, the study from r²SCAN+rVV10's energies, in the same gap, has (+2/+1) at 0.27 eV; (+1/0) at 0.35 eV.", "At a charge of +2, it has 4 Se at 2.51 to 2.65 Å, where Zn had 4 Se at 2.44 Å. At a charge of +1, with one unpaired electron and 79% of the atoms' spin on two Se, it has 4 Se at 2.52 to 2.98 Å, where Zn had 4 Se at 2.44 Å, and lies 0.6 Å off the site. At a charge of 0, it has 3 Se at 2.53 to 2.59 Å, where Zn had 4 Se at 2.44 Å (of which 1 Se is now 3.33 Å away), and lies 1.0 Å off the site.", "That near the valence-band top, and at so high a charge, (+2/+1) may not lie in the gap at all, given the error of the correction for the cell's size.", "The charge +1 is stable by only 0.04 eV, which is within this method's error, so it may not be stable at all.", "Another form of this crystal is 3 meV per atom lower, so this one may be unstable to a distortion that this supercell can't hold."]}, "run_times": {"this_property": ["Our DFT code, r²SCAN single point, 2 runs (16 atoms): 31 s (36 k-points) and 46 s (96 k-points) on 4 vCPUs (AMD EPYC).", "Our DFT code, r²SCAN single point with band energies (16 atoms, 72 k-points, bands at 93 k-points): 37 s on 16 vCPUs (AMD EPYC).", "Our DFT code, r²SCAN single point with band energies, 2 runs (16 atoms, bands at 4 k-points): 30 s (54 k-points) and 61 s (72 k-points) on 4 vCPUs (AMD EPYC).", "Our DFT code, HSE06 single point (16 atoms, 54 k-points): 2.6 min on 32 vCPUs (AMD EPYC).", "Our DFT code, r²SCAN DFPT Γ-point phonons, permittivity and Born charges with their ground state (16 atoms, 96 k-points, further k-points of its own for the field's response): 5.2 min on 16 vCPUs (AMD EPYC).", "pydefect, finite-size charge corrections, 31 runs: 2 to 3 s each on 4 vCPUs, summing to 66 s.", "Its runs, timed or not, include those on the perfect crystal, and the semilocal search for the defect's structures."]}}